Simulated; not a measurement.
{"series": "The ions of ZrClₙ(OMe)2, in the gas", "what_changes": "the number of Cl ligands, n", "about": "These values are gathered from the members' own records, and the series may have further members that aren't given here. A pair of members is compared in the methods that have both. The methods disagree on it if two put it in opposite orders, each by more than any stated margin, and it's otherwise too close to tell if one is within that margin. Signs are counted likewise. A percentage is null where the mean size is within the margin. Agreement between methods doesn't show that they're right.", "quantities": [{"quantity": "the vertical ionisation energy, in eV", "methods_and_checks": ["Single points in PySCF, in a triple-zeta basis with diffuse functions (quadruple zeta for CCSD(T)), on ωB97X-D3(BJ) structures, with a shared spin–orbit shift and, unless the value is vertical, zero-point energy. A member may never have been made. The check that follows covers only the members that are marked as within it. On 24 measured vertical ionisation energies of transition metals' compounds (d⁰ and d¹⁰ halides and oxides, metallocenes and two carbonyls), ωB97M-V is off by a mean of 0.22 eV (2.3%), which passes the limit of 5% that was set beforehand, as do its trends."], "members": [{"member": "Zr(OMe)2", "note": "The methods disagree on the spin of Zr(OMe)2: the triplet is lower in PBE0-D3(BJ) and r²SCAN-D4, by up to 0.05 eV. The relaxed Zr(OMe)2 is taken as the singlet in every method. In ωB97M-V, Zr(OMe)2 is a mixture of spins (⟨S²⟩ is 0.52, against 0.00 for a pure singlet), and no energy is corrected for that.", "ωB97M-V": 5.98, "PBE0-D3(BJ)": 5.9, "r²SCAN-D4": 5.86, "B2GP-PLYP-D3(BJ)": 5.9, "CCSD(T)": 6.04}, {"member": "ZrCl(OMe)2", "ωB97M-V": 6.7, "PBE0-D3(BJ)": 6.7, "r²SCAN-D4": 6.67, "B2GP-PLYP-D3(BJ)": 6.63, "CCSD(T)": 6.7}, {"member": "ZrCl2(OMe)2", "ωB97M-V": 10.78, "PBE0-D3(BJ)": 10.23, "r²SCAN-D4": 9.83, "B2GP-PLYP-D3(BJ)": 10.72, "CCSD(T)": 10.88}], "agreement": {"margin": 0.05, "all methods": {"on_each_member's_sign": {"agree": 3, "disagree": 0}, "on_each_pair's_order": {"agree": 3, "disagree": 0}}, "PBE0-D3(BJ) against ωB97M-V": {"on_each_member's_sign": {"agree": 3, "disagree": 0}, "on_each_pair's_order": {"agree": 3, "disagree": 0}, "mean_difference": -0.21, "mean_absolute_difference_as_percent_of_the_mean_size": 2.7, "mean_absolute_difference_in_changes_between_members_as_percent_of_their_mean_size": 11.5}, "r²SCAN-D4 against ωB97M-V": {"on_each_member's_sign": {"agree": 3, "disagree": 0}, "on_each_pair's_order": {"agree": 3, "disagree": 0}, "mean_difference": -0.367, "mean_absolute_difference_as_percent_of_the_mean_size": 4.7, "mean_absolute_difference_in_changes_between_members_as_percent_of_their_mean_size": 19.2}, "B2GP-PLYP-D3(BJ) against ωB97M-V": {"on_each_member's_sign": {"agree": 3, "disagree": 0}, "on_each_pair's_order": {"agree": 3, "disagree": 0}, "mean_difference": -0.07, "mean_absolute_difference_as_percent_of_the_mean_size": 0.9, "mean_absolute_difference_in_changes_between_members_as_percent_of_their_mean_size": 0.4}, "CCSD(T) against ωB97M-V": {"on_each_member's_sign": {"agree": 3, "disagree": 0}, "on_each_pair's_order": {"agree": 3, "disagree": 0}, "mean_difference": 0.0533, "mean_absolute_difference_as_percent_of_the_mean_size": 0.7, "mean_absolute_difference_in_changes_between_members_as_percent_of_their_mean_size": 2.1}}}, {"quantity": "the adiabatic ionisation energy, in eV", "methods_and_checks": ["Single points in PySCF, in a triple-zeta basis with diffuse functions (quadruple zeta for CCSD(T)), on ωB97X-D3(BJ) structures, with a shared spin–orbit shift and, unless the value is vertical, zero-point energy. A member may never have been made. Each ion has the lowest form that any start reached. Other isomers weren't searched for, and may lie lower. The check that follows covers only the members that are marked as within it. On 23 measured adiabatic ionisation energies of transition metals' compounds (small oxides, carbonyls, Cp compounds and three monofluorides), ωB97M-V is off by a mean of 0.22 eV (2.9%), which passes the limit of 5% that was set beforehand, as do its trends."], "members": [{"member": "Zr(OMe)2", "note": "The methods disagree on the spin of Zr(OMe)2: the triplet is lower in PBE0-D3(BJ) and r²SCAN-D4, by up to 0.05 eV. The relaxed Zr(OMe)2 is taken as the singlet in every method. In ωB97M-V, Zr(OMe)2 is a mixture of spins (⟨S²⟩ is 0.52, against 0.00 for a pure singlet), and no energy is corrected for that.", "ωB97M-V": 5.78, "PBE0-D3(BJ)": 5.68, "r²SCAN-D4": 5.64, "B2GP-PLYP-D3(BJ)": 5.66, "CCSD(T)": 5.81}, {"member": "ZrCl(OMe)2", "ωB97M-V": 6.49, "PBE0-D3(BJ)": 6.46, "r²SCAN-D4": 6.43, "B2GP-PLYP-D3(BJ)": 6.42, "CCSD(T)": 6.49}, {"member": "ZrCl2(OMe)2", "ωB97M-V": 9.99, "PBE0-D3(BJ)": 9.81, "r²SCAN-D4": 9.68, "B2GP-PLYP-D3(BJ)": 10.08, "CCSD(T)": 10.16}], "agreement": {"margin": 0.05, "all methods": {"on_each_member's_sign": {"agree": 3, "disagree": 0}, "on_each_pair's_order": {"agree": 3, "disagree": 0}}, "PBE0-D3(BJ) against ωB97M-V": {"on_each_member's_sign": {"agree": 3, "disagree": 0}, "on_each_pair's_order": {"agree": 3, "disagree": 0}, "mean_difference": -0.103, "mean_absolute_difference_as_percent_of_the_mean_size": 1.4, "mean_absolute_difference_in_changes_between_members_as_percent_of_their_mean_size": 3.6}, "r²SCAN-D4 against ωB97M-V": {"on_each_member's_sign": {"agree": 3, "disagree": 0}, "on_each_pair's_order": {"agree": 3, "disagree": 0}, "mean_difference": -0.17, "mean_absolute_difference_as_percent_of_the_mean_size": 2.3, "mean_absolute_difference_in_changes_between_members_as_percent_of_their_mean_size": 5.9}, "B2GP-PLYP-D3(BJ) against ωB97M-V": {"on_each_member's_sign": {"agree": 3, "disagree": 0}, "on_each_pair's_order": {"agree": 3, "disagree": 0}, "mean_difference": -0.0333, "mean_absolute_difference_as_percent_of_the_mean_size": 1.3, "mean_absolute_difference_in_changes_between_members_as_percent_of_their_mean_size": 5.0}, "CCSD(T) against ωB97M-V": {"on_each_member's_sign": {"agree": 3, "disagree": 0}, "on_each_pair's_order": {"agree": 3, "disagree": 0}, "mean_difference": 0.0667, "mean_absolute_difference_as_percent_of_the_mean_size": 0.9, "mean_absolute_difference_in_changes_between_members_as_percent_of_their_mean_size": 4.0}}}, {"quantity": "the adiabatic electron affinity, in eV", "methods_and_checks": ["Single points in PySCF, in a triple-zeta basis with diffuse functions (quadruple zeta for CCSD(T)), on ωB97X-D3(BJ) structures, with a shared spin–orbit shift and, unless the value is vertical, zero-point energy. A member may never have been made. Each ion has the lowest form that any start reached. Other isomers weren't searched for, and may lie lower. The check that follows covers only the members that are marked as within it. On 36 measured adiabatic electron affinities of transition metals' compounds (mostly oxides and carbonyls, with only two halides), ωB97M-V is off by a mean of 0.20 eV (9.8%), which passes the limit of 12% that was set beforehand, as do its trends."], "members": [{"member": "Zr(OMe)2", "note": "The methods disagree on the spin of Zr(OMe)2: the triplet is lower in PBE0-D3(BJ) and r²SCAN-D4, by up to 0.05 eV. The relaxed Zr(OMe)2 is taken as the singlet in every method. In ωB97M-V, Zr(OMe)2 is a mixture of spins (⟨S²⟩ is 0.52, against 0.00 for a pure singlet), and no energy is corrected for that.", "ωB97M-V": 0.63, "PBE0-D3(BJ)": 0.57, "r²SCAN-D4": 0.54, "B2GP-PLYP-D3(BJ)": 0.65, "CCSD(T)": 0.69}, {"member": "ZrCl(OMe)2", "ωB97M-V": 0.56, "PBE0-D3(BJ)": 0.47, "r²SCAN-D4": 0.42, "B2GP-PLYP-D3(BJ)": 0.57, "CCSD(T)": 0.68}, {"member": "ZrCl2(OMe)2", "ωB97M-V": 0.48, "PBE0-D3(BJ)": 0.44, "r²SCAN-D4": 0.49, "B2GP-PLYP-D3(BJ)": 0.35, "CCSD(T)": 0.41}], "agreement": {"margin": 0.05, "all methods": {"on_each_member's_sign": {"agree": 3, "disagree": 0}, "on_each_pair's_order": {"agree": 0, "disagree": 1, "too_close_to_tell": 2}}, "PBE0-D3(BJ) against ωB97M-V": {"on_each_member's_sign": {"agree": 3, "disagree": 0}, "on_each_pair's_order": {"agree": 2, "disagree": 0, "too_close_to_tell": 1}, "mean_difference": -0.0633, "mean_absolute_difference_as_percent_of_the_mean_size": 11.4, "mean_absolute_difference_in_changes_between_members_as_percent_of_their_mean_size": 33.3}, "r²SCAN-D4 against ωB97M-V": {"on_each_member's_sign": {"agree": 3, "disagree": 0}, "on_each_pair's_order": {"agree": 1, "disagree": 1, "too_close_to_tell": 1}, "mean_difference": -0.0733, "mean_absolute_difference_as_percent_of_the_mean_size": 14.4, "mean_absolute_difference_in_changes_between_members_as_percent_of_their_mean_size": 100.0}, "B2GP-PLYP-D3(BJ) against ωB97M-V": {"on_each_member's_sign": {"agree": 3, "disagree": 0}, "on_each_pair's_order": {"agree": 3, "disagree": 0}, "mean_difference": -0.0333, "mean_absolute_difference_as_percent_of_the_mean_size": 9.6, "mean_absolute_difference_in_changes_between_members_as_percent_of_their_mean_size": 100.0}, "CCSD(T) against ωB97M-V": {"on_each_member's_sign": {"agree": 3, "disagree": 0}, "on_each_pair's_order": {"agree": 2, "disagree": 0, "too_close_to_tell": 1}, "mean_difference": 0.0367, "mean_absolute_difference_as_percent_of_the_mean_size": 15.0, "mean_absolute_difference_in_changes_between_members_as_percent_of_their_mean_size": 126.7}}}, {"quantity": "the peak of the total cross section for ionisation by electrons, in Å²", "methods_and_checks": ["The binary-encounter-Bethe (BEB) model, on PySCF's Hartree–Fock orbitals with its threshold moved to DFT's ionisation energy, or on G₀W₀'s levels from ωB97X-D3(BJ). Both have core potentials beyond Ne. On 1 measured peak cross section of a transition metal's compound, BEB on Hartree–Fock's levels is off by 0.30 Å² (2.0%), but that is too few to judge."], "members": [{"member": "Zr(OMe)2", "note": "The methods disagree on the spin of Zr(OMe)2: the triplet is lower in PBE0-D3(BJ) and r²SCAN-D4, by up to 0.05 eV. The relaxed Zr(OMe)2 is taken as the singlet in every method. In ωB97M-V, Zr(OMe)2 is a mixture of spins (⟨S²⟩ is 0.52, against 0.00 for a pure singlet), and no energy is corrected for that.", "BEB on Hartree–Fock's levels": 14.2, "BEB on G₀W₀'s levels": 16.0}, {"member": "ZrCl(OMe)2", "BEB on Hartree–Fock's levels": 15.9, "BEB on G₀W₀'s levels": 18.2}, {"member": "ZrCl2(OMe)2", "BEB on Hartree–Fock's levels": 17.9, "BEB on G₀W₀'s levels": 20.6}], "agreement": {"BEB on G₀W₀'s levels against BEB on Hartree–Fock's levels": {"on_each_member's_sign": {"agree": 3, "disagree": 0}, "on_each_pair's_order": {"agree": 3, "disagree": 0}, "mean_difference": 2.27, "mean_absolute_difference_as_percent_of_the_mean_size": 14.2, "mean_absolute_difference_in_changes_between_members_as_percent_of_their_mean_size": 24.3}}}, {"quantity": "the mean static electronic polarisability, in Å³", "methods_and_checks": ["ωB97M-V without its VV10 term, in PySCF, with all electrons in x2c-TZVPPall and diffuse functions. The polarisability is the electronic part alone, from the dipole in small static fields. The check that follows covers only the members that are marked as within it. On 16 measured polarisabilities (of hydrides, halides, three metallocenes and OsO4), ωB97M-V is off by a mean of 0.31 Å³ (3.6%), which passes the limit of 6% that was set beforehand, as do its trends."], "members": [{"member": "Zr(OMe)2", "note": "The methods disagree on the spin of Zr(OMe)2: the triplet is lower in PBE0-D3(BJ) and r²SCAN-D4, by up to 0.05 eV. The relaxed Zr(OMe)2 is taken as the singlet in every method. In ωB97M-V, Zr(OMe)2 is a mixture of spins (⟨S²⟩ is 0.52, against 0.00 for a pure singlet), and no energy is corrected for that.", "ωB97M-V": 18.2}, {"member": "ZrCl(OMe)2", "ωB97M-V": 14.9}, {"member": "ZrCl2(OMe)2", "ωB97M-V": 15.7}]}]}